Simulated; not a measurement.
{"material": "amorphous Zn₃₈Sn₃₇In₂₅ oxide", "family": "amorphous oxide semiconductors", "design": {"base": "Sn", "second": "In", "second_percent": 25, "third": "Zn", "third_percent": 38, "fourth": null, "fourth_percent": 0}, "nominal_atomic_percent": {"In": 10.02, "O": 59.92, "Sn": 14.83, "Zn": 15.23}, "method": "One cell of this glass, which learned potentials quenched from the melt and DFT then relaxed. One cell's values scatter about the glass's. Springs kept the hot anions from pairing. So fast a quench leaves more disorder than a real glass has, and the composition may really crystallise or unmix. VASP then calculated the cells in r²SCAN+rVV10 at one k-point, without spin. A cell counts as relaxed if no force is over 0.15 eV/Å. A learned potential proposes how the ions follow a strain or a field, and directions in which it slides are pinned. That can leave one cell's modulus a fifth too high. The moduli are Voigt's averages, an upper bound. Neighbours are counted within 1.32 times the cation's usual distance to its three nearest anions, and their means are over the cations. The mean bond length averages each kind of bond's median. The formation energy is from the elements' crystals and molecules, whose runs had their own cutoff and k-meshes, with no correction. The electrons' responses are plain r²SCAN's. The spectrum is of independent electrons on a finer mesh, with the empty bands raised by HSE06's shift. Tauc's line is fitted where α is 30,000 to 200,000 per cm, and no gap is given where it ends well below the cells' lowest transitions. The index is at 633 nm, from ε∞ in a finite field, with that spectrum's dispersion.", "check_against_measurements": {"summary": "Against measurements on dense films and bulk glasses of oxides and oxynitrides, this method's mean error, and its root-mean-square error in a change, were: density 1% low and 5% (45 cases); Young's modulus 18% low and 21% (29 cases); index 1% high and 3% (34 cases); dielectric constant κ 3% low and 37% (76 cases); Tauc gap 13% low and 23% (31 cases, and 1 with no value). Over amorphous materials of all sorts, they were 1% high and 2% for 50 bond lengths, and 1% high and 13% for 53 coordination numbers. No formation energy or thermal conductivity was compared.", "properties": {"density": {"bar": "met", "least_change_taken_as_resolved": "12%"}, "Young's modulus": {"bar": "missed, with an error in a change of 21% (23% among films), against a bar of 11% and 64% for predicting no change", "least_change_taken_as_resolved": "26%"}, "refractive index": {"bar": "missed, with an error in a change of 4.1% among films, against a bar of 3.5% and 19% for predicting no change", "least_change_taken_as_resolved": "7%"}, "dielectric constant κ": {"bar": "missed, with an error in a change of 37% (45% among films), against a bar of 15% and 90% for predicting no change", "least_change_taken_as_resolved": "57%"}, "mean bond length": {"bar": "missed, with an error in a change of 2.7% among films, against a bar of 2% and 22% for predicting no change", "least_change_taken_as_resolved": "4%"}, "mean coordination number": {"bar": "missed, with an error in a change of 13% (15% among films), against a bar of 10% and 69% for predicting no change", "least_change_taken_as_resolved": "17%"}}}, "atoms_in_the_cell": {"In": 10, "O": 60, "Sn": 15, "Zn": 15}, "density_g_per_cm3": 6.569, "youngs_modulus_gpa": 128.716, "mean_coordination": 5.35, "mean_bond_length_angstrom": 2.072, "formation_energy_ev_per_atom": -1.742, "bulk_modulus_gpa": 117.614, "shear_modulus_gpa": 48.845, "failures": [], "structure_from_the_learned_potential": {"cubic_cell_side_angstrom": 10.74, "positions_angstrom": {"In": [[4.405, 4.758, 1.043], [0.111, 7.69, 8.504], [10.328, 3.941, 7.82], [1.188, 0.386, 2.492], [10.128, 0.194, 6.079], [9.081, 9.427, 0.792], [6.798, 9.661, 3.236], [1.511, 4.164, 1.974], [5.417, 4.977, 8.707], [5.068, 10.504, 8.79]], "O": [[7.045, 0.933, 9.649], [2.889, 3.374, 0.568], [3.471, 9.343, 7.844], [8.473, 10.052, 4.775], [2.311, 2.403, 3.286], [7.679, 0.168, 1.762], [5.68, 1.254, 7.345], [9.261, 7.065, 4.233], [6.88, 6.169, 9.849], [8.058, 2.795, 0.906], [8.3, 2.465, 3.978], [3.222, 10.614, 2.912], [0.111, 4.033, 3.571], [0.737, 9.441, 5.204], [5.417, 8.864, 1.876], [8.343, 0.644, 7.199], [2.964, 0.953, 5.631], [4.85, 0.468, 0.188], [3.117, 1.071, 8.793], [3.72, 8.642, 5.099], [0.138, 2.232, 6.604], [9.716, 4.995, 6.208], [10.556, 3.795, 0.591], [0.812, 1.856, 9.662], [4.822, 2.924, 4.99], [8.984, 2.895, 9.016], [1.02, 6.066, 1.167], [1.306, 6.882, 4.153], [4.544, 6.598, 7.589], [0.841, 10.156, 7.595], [1.844, 6.956, 7.629], [2.866, 8.095, 1.892], [2.072, 10.644, 0.572], [9.674, 5.811, 8.958], [2.158, 4.222, 5.573], [10.26, 1.363, 1.737], [9.182, 8.508, 7.586], [7.202, 6.774, 6.709], [3.962, 5.945, 10.065], [7.144, 4.921, 4.209], [8.682, 5.373, 1.695], [0.093, 1.03, 4.223], [5.74, 3.579, 10.521], [4.513, 6.256, 4.813], [3.276, 5.201, 2.763], [5.374, 2.392, 2.396], [6.11, 9.271, 7.116], [10.08, 7.757, 10.613], [1.704, 8.558, 9.797], [6.85, 3.979, 7.461], [7.834, 8.057, 1.864], [7.527, 8.829, 9.973], [1.373, 4.381, 8.71], [3.833, 3.697, 8.005], [9.867, 10.692, 9.992], [6.032, 6.052, 1.655], [5.76, 0.33, 4.358], [0.028, 9.3, 2.158], [4.623, 8.663, 10.129], [6.642, 7.929, 4.401]], "Sn": [[7.335, 2.173, 8.101], [2.531, 2.928, 9.427], [10.084, 5.733, 0.205], [7.584, 6.501, 3.143], [6.278, 7.728, 0.395], [6.385, 1.63, 0.768], [3.163, 7.185, 3.644], [1.017, 2.708, 4.887], [5.408, 7.651, 6.07], [1.43, 10.68, 9.415], [3.321, 7.557, 8.934], [4.116, 1.393, 3.826], [2.422, 9.779, 6.184], [3.808, 9.761, 1.149], [9.778, 2.008, 10.671]], "Zn": [[4.089, 2.194, 6.771], [8.428, 8.144, 5.717], [0.005, 8.316, 3.815], [6.536, 3.06, 3.964], [2.437, 5.145, 7.232], [3.827, 4.485, 4.564], [8.402, 10.055, 8.693], [9.138, 3.562, 2.637], [1.121, 8.018, 0.985], [6.757, 0.007, 6.0], [10.701, 5.665, 4.743], [7.279, 4.648, 0.446], [7.801, 5.029, 6.035], [8.988, 0.865, 3.266], [7.959, 7.121, 8.505]]}}, "structure_relaxed_by_dft": {"cubic_cell_side_angstrom": 10.717, "positions_angstrom": {"In": [[4.406, 4.724, 1.045], [0.113, 7.717, 8.465], [10.312, 3.934, 7.817], [1.186, 0.398, 2.491], [10.108, 0.188, 6.088], [9.06, 9.415, 0.787], [6.783, 9.641, 3.233], [1.504, 4.149, 1.968], [5.406, 4.971, 8.675], [5.043, 10.474, 8.765]], "O": [[7.052, 0.925, 9.637], [2.888, 3.346, 0.572], [3.477, 9.305, 7.814], [8.46, 10.035, 4.756], [2.306, 2.391, 3.274], [7.651, 0.168, 1.748], [5.658, 1.253, 7.343], [9.242, 7.045, 4.226], [6.859, 6.144, 9.835], [8.036, 2.798, 0.915], [8.291, 2.455, 3.984], [3.218, 10.577, 2.911], [0.112, 4.015, 3.565], [0.724, 9.401, 5.21], [5.404, 8.844, 1.878], [8.324, 0.672, 7.168], [2.946, 0.949, 5.616], [4.839, 0.459, 0.179], [3.101, 1.062, 8.766], [3.713, 8.621, 5.086], [0.165, 2.216, 6.623], [9.704, 4.966, 6.188], [10.532, 3.793, 0.586], [0.804, 1.876, 9.633], [4.822, 2.905, 4.984], [8.951, 2.905, 9.006], [1.027, 6.051, 1.155], [1.318, 6.864, 4.143], [4.52, 6.581, 7.567], [0.83, 10.113, 7.595], [1.834, 6.965, 7.591], [2.865, 8.073, 1.88], [2.062, 10.633, 0.576], [9.651, 5.812, 8.923], [2.173, 4.195, 5.57], [10.23, 1.364, 1.738], [9.157, 8.516, 7.546], [7.176, 6.752, 6.713], [3.939, 5.917, 10.046], [7.121, 4.908, 4.199], [8.675, 5.375, 1.692], [0.102, 1.018, 4.232], [5.728, 3.55, 10.473], [4.517, 6.238, 4.804], [3.272, 5.183, 2.753], [5.355, 2.393, 2.383], [6.107, 9.26, 7.111], [10.058, 7.755, 10.581], [1.707, 8.546, 9.784], [6.83, 3.973, 7.436], [7.82, 8.043, 1.855], [7.507, 8.803, 9.948], [1.378, 4.404, 8.709], [3.829, 3.693, 7.987], [9.859, 10.673, 9.961], [6.013, 6.033, 1.656], [5.736, 0.321, 4.352], [0.027, 9.29, 2.152], [4.609, 8.63, 10.108], [6.626, 7.907, 4.39]], "Sn": [[7.308, 2.175, 8.093], [2.529, 2.931, 9.402], [10.065, 5.73, 0.193], [7.568, 6.484, 3.133], [6.261, 7.708, 0.394], [6.37, 1.624, 0.766], [3.173, 7.164, 3.627], [1.015, 2.698, 4.886], [5.397, 7.64, 6.062], [1.4, 10.672, 9.407], [3.303, 7.531, 8.921], [4.103, 1.391, 3.813], [2.417, 9.754, 6.17], [3.796, 9.739, 1.143], [9.754, 2.012, 10.649]], "Zn": [[4.064, 2.189, 6.759], [8.403, 8.13, 5.704], [0.005, 8.293, 3.798], [6.529, 3.049, 3.961], [2.441, 5.151, 7.207], [3.839, 4.471, 4.548], [8.352, 10.036, 8.658], [9.117, 3.551, 2.626], [1.117, 8.002, 0.985], [6.745, 0.026, 5.987], [10.686, 5.65, 4.729], [7.27, 4.63, 0.436], [7.789, 5.018, 6.019], [8.971, 0.846, 3.282], [7.949, 7.104, 8.493]]}}, "run_times": ["melt and quench on the learned potential PET-MAD-S 1.6 (with VASP's single points, to correct its pressure), 6 runs (97 to 102 atoms): 2,152 to 4,630 s each on 16 vCPUs (AMD EPYC, Intel Xeon).", "r²SCAN+rVV10 relaxation in VASP, 6 runs (97 to 102 atoms): 667 to 4,231 s each on 16 vCPUs (AMD EPYC, Intel Xeon).", "r²SCAN response to a field in VASP, 4 runs (100 to 102 atoms): 3,062 to 4,248 s each on 16 vCPUs (AMD EPYC).", "r²SCAN response to a field in VASP (again, by damped steps, as the Born charges had missed their sum rule) (100 atoms): 8,567 s on 16 vCPUs (AMD EPYC).", "r²SCAN+rVV10 force constants in VASP, 4 runs (100 to 102 atoms): 1,500 to 5,323 s each on 16 vCPUs (AMD EPYC, Intel Xeon).", "r²SCAN+rVV10 elastic constants in VASP, 6 runs (97 to 102 atoms): 2,606 to 14,161 s each on 16 vCPUs (AMD EPYC, Intel Xeon).", "HSE06 levels in VASP, 4 runs (100 to 102 atoms): 219 to 494 s each on 16 vCPUs (AMD EPYC, Intel Xeon).", "r²SCAN optical spectrum in VASP, 4 runs (100 to 102 atoms): 2,077 to 2,880 s each on 16 vCPUs (AMD EPYC)."]}